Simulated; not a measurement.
{"material": "amorphous Al₁O₀.₃₃N₀.₇₈ on monolayer WSe₂", "family": "amorphous insulators on monolayer channels", "design": {"channel": "WSe2", "host": "Al", "guest": "Al", "share": 0.3, "nitrogen": 0.7}, "what": "one periodic stack of amorphous Al₁O₀.₃₃N₀.₇₈ and monolayer WSe₂, with two interfaces", "formula": "Al78W12H8N62O28Se24", "method": "A stack is periodic, with one perfect trigonal prismatic sheet of 12 formula units between the two faces of a film of the insulator. The film was melted and quenched alone by the learned potential PET-MAD, with every mass set to 25 u, and four hydrogens on each face, which extra anions balance (two H₂O in an oxide). Restraints kept it within 21 Å, the anions apart, and each hydrogen on an anion near its face. That potential, with D3's dispersion, laid the sheet on the film and set the stack's height. Then r²SCAN+rVV10 relaxed its atoms for up to about eight steps at Γ, and r²SCAN at one other k-point lined up the sheet and the film's middle by the potentials at their atoms. The insulator's edges are medians over 6 cells of the glass alone, which PET-MAD quenched and r²SCAN relaxed. They are from PBE0 with 1/ε∞ of exact exchange, in one snapshot of PET-MAD's zero-point and 300 K vibrations. The sheet is cut from the 2H crystal, as r²SCAN+rVV10 relaxes that. Its edges are the free sheet's in HSE06, each moved as spin–orbit coupling moves r²SCAN's. The code is our DFT code, but for the crystal, the spin–orbit shifts and the glass's ε∞, which are VASP's.", "check_against_measurements": {"summary": "This method failed its check, against 20 barriers for holes by photoemission on MoS₂ and WS₂ of one or more layers. A change of insulator was 1.31 eV off (root mean square), where 0.5 was allowed and predicting no change gives 1.28. The values were 1.0 eV off, and the worst, one each of TiO₂ and ZnO, 2.5 eV. Three changes of channel on silica were 0.95 eV off, against 0.57. Six conduction edges by internal photoemission were from 0.4 eV too low to 1.4 eV too high. These figures are from before hydrogen was tethered to the anions in the melt. The channel's gap, which the barrier for electrons subtracts, is unchecked, as are the density, the permittivity and the bonds.", "properties": {}}, "caveats": ["The barriers rest on the dipoles of the film's faces, which the potential and the assumed amount of hydrogen set, and the standard errors leave that out. The potential feels no long-range field, and nothing keeps a film unpolarised. So a stack's barriers are for the film's middle, between faces whose own can differ by 2 eV. An insulator that is grown on a sheet may meet it quite differently, and its screening of the sheet's gap isn't included.", "A stack has a gap if r²SCAN gives it over 0.3 eV at its one k-point. The others are averaged in, and the mean is unsound if they are the majority.", "By our own rule, a cell is partly crystallised if its cations' strongest Bragg peak is over half a perfect crystal's. Glassy ones have 0.15 to 0.4 of it, and some lie between.", "The hybrid's gaps of these glasses can miss those of real films by about 2 eV either way. Silica's is 9.9 eV against a measured 8.9 (Afanas'ev and Stesmans, 2000).", "The quick quench leaves defects in some films, such as molecules of water, or silicon with under four anions."], "this_stack": {"electron_barrier_ev": 1.344, "hole_barrier_ev": 1.261, "r2scan_gap_at_one_k_point_ev": 1.636}, "mean_of_all_stacks": {"electron_barrier_ev": 0.983, "hole_barrier_ev": 1.617, "percent_with_a_gap": 100.0}, "partly_crystallised": false, "strongest_bragg_peak_of_the_cations": 0.256, "closest_pair_across_without_hydrogen": {"atoms": "Se–O", "angstrom": 3.15}, "hydrogens_on_no_anion": 0, "oxygens_with_two_or_more_hydrogens": 0, "quench_ps": 14.1, "structure_from_learned_potential": {"lattice_angstrom": [[11.424, 0.0, 0.0], [-5.712, 9.894, 0.0], [0.0, 0.0, 26.36]], "sites_fractional": [["W", 0.1637, 0.6612, 0.0591], ["Se", 0.8312, 0.3286, 0.9975], ["Se", 0.8309, 0.3273, 0.1231], ["W", 0.3311, 0.9932, 0.06], ["Se", 0.9967, 0.6606, 0.9962], ["Se", 0.9978, 0.6613, 0.1228], ["W", 0.1662, 0.1604, 0.0604], ["Se", 0.8311, 0.8266, 0.9963], ["Se", 0.8314, 0.8271, 0.1231], ["W", 0.3309, 0.4933, 0.0597], ["Se", 0.0009, 0.1609, 0.9979], ["Se", 0.9986, 0.1609, 0.1231], ["W", 0.4956, 0.8254, 0.0592], ["Se", 0.1638, 0.493, 0.9963], ["Se", 0.1651, 0.496, 0.1222], ["W", 0.4992, 0.3274, 0.0603], ["Se", 0.1656, 0.9942, 0.9968], ["Se", 0.1641, 0.9926, 0.1232], ["W", 0.665, 0.6603, 0.0602], ["Se", 0.3326, 0.3264, 0.9971], ["Se", 0.3329, 0.3287, 0.1229], ["W", 0.8335, 0.9935, 0.0594], ["Se", 0.4975, 0.6593, 0.9973], ["Se", 0.4966, 0.6597, 0.1226], ["W", 0.6642, 0.1614, 0.0594], ["Se", 0.3307, 0.8276, 0.996], ["Se", 0.3302, 0.8252, 0.1228], ["W", 0.8309, 0.4949, 0.0602], ["Se", 0.4973, 0.1604, 0.9968], ["Se", 0.4982, 0.1598, 0.1233], ["W", 0.9977, 0.8271, 0.0596], ["Se", 0.6644, 0.4937, 0.9968], ["Se", 0.6651, 0.4946, 0.1237], ["W", 0.9982, 0.3276, 0.0603], ["Se", 0.6656, 0.9941, 0.9964], ["Se", 0.6645, 0.9921, 0.1202], ["Al", 0.7851, 0.9837, 0.4567], ["Al", 0.5904, 0.8347, 0.3579], ["O", 0.7336, 0.9328, 0.6342], ["O", 0.5865, 0.1535, 0.3062], ["O", 0.1828, 0.3276, 0.4655], ["Al", 0.6285, 0.0787, 0.4191], ["N", 0.4578, 0.9854, 0.4535], ["N", 0.7221, 0.9902, 0.391], ["O", 0.6207, 0.7741, 0.2252], ["Al", 0.4684, 0.0497, 0.6261], ["Al", 0.1767, 0.1749, 0.4855], ["Al", 0.7015, 0.7919, 0.8549], ["Al", 0.7664, 0.0648, 0.6761], ["O", 0.841, 0.6625, 0.283], ["Al", 0.1921, 0.1926, 0.8492], ["O", 0.1045, 0.2844, 0.6395], ["N", 0.9747, 0.3821, 0.4417], ["Al", 0.3869, 0.6568, 0.5283], ["Al", 0.8304, 0.7315, 0.4399], ["N", 0.4082, 0.4172, 0.4072], ["N", 0.5094, 0.4911, 0.2505], ["N", 0.0503, 0.0385, 0.8793], ["O", 0.3785, 0.6774, 0.7311], ["N", 0.955, 0.817, 0.3831], ["N", 0.6923, 0.5545, 0.4247], ["Al", 0.0608, 0.1893, 0.5832], ["N", 0.831, 0.6929, 0.6534], ["O", 0.6827, 0.3155, 0.8752], ["Al", 0.5494, 0.2741, 0.8331], ["O", 0.6858, 0.0609, 0.232], ["Al", 0.3281, 0.4841, 0.4515], ["O", 0.7991, 0.4771, 0.6098], ["N", 0.7582, 0.9614, 0.8335], ["N", 0.9892, 0.2866, 0.5467], ["N", 0.5305, 0.8293, 0.5353], ["N", 0.1657, 0.8812, 0.829], ["O", 0.5747, 0.6762, 0.3368], ["N", 0.4133, 0.3971, 0.7018], ["N", 0.6921, 0.2655, 0.3968], ["Al", 0.5314, 0.0092, 0.2685], ["Al", 0.0297, 0.0425, 0.7352], ["Al", 0.1127, 0.7856, 0.5009], ["Al", 0.9187, 0.8385, 0.3106], ["Al", 0.8454, 0.73, 0.7212], ["N", 0.6376, 0.7012, 0.5953], ["N", 0.8476, 0.9505, 0.2976], ["N", 0.3444, 0.2057, 0.8172], ["Al", 0.8517, 0.5216, 0.542], ["Al", 0.9995, 0.4115, 0.372], ["N", 0.3109, 0.0747, 0.6351], ["N", 0.9808, 0.0689, 0.4699], ["N", 0.0299, 0.8794, 0.7311], ["O", 0.7434, 0.5935, 0.5386], ["N", 0.6105, 0.4156, 0.3357], ["N", 0.3376, 0.6525, 0.2744], ["O", 0.2483, 0.3613, 0.8785], ["O", 0.0989, 0.6343, 0.7629], ["N", 0.8211, 0.2222, 0.6377], ["O", 0.4228, 0.7718, 0.3829], ["Al", 0.7259, 0.9368, 0.7654], ["Al", 0.5048, 0.2305, 0.3385], ["Al", 0.4027, 0.3533, 0.5488], ["Al", 0.9254, 0.0865, 0.8571], ["N", 0.8851, 0.0742, 0.7284], ["Al", 0.7961, 0.2222, 0.5633], ["Al", 0.1048, 0.5669, 0.4628], ["N", 0.1547, 0.7394, 0.4363], ["N", 0.4357, 0.8652, 0.6392], ["N", 0.3086, 0.9225, 0.7357], ["O", 0.3942, 0.4926, 0.7878], ["Al", 0.2852, 0.665, 0.3416], ["Al", 0.7936, 0.2968, 0.4614], ["N", 0.068, 0.1237, 0.3609], ["O", 0.0343, 0.4996, 0.6218], ["Al", 0.2073, 0.5593, 0.7599], ["N", 0.7609, 0.3468, 0.5226], ["N", 0.8285, 0.738, 0.8532], ["Al", 0.2388, 0.7475, 0.2608], ["O", 0.5892, 0.4301, 0.8005], ["Al", 0.3418, 0.7961, 0.4375], ["O", 0.2467, 0.1763, 0.2371], ["Al", 0.2505, 0.9508, 0.3103], ["Al", 0.6394, 0.6804, 0.5259], ["N", 0.925, 0.2456, 0.8893], ["Al", 0.9996, 0.3695, 0.6647], ["N", 0.0793, 0.5918, 0.2439], ["Al", 0.6671, 0.4963, 0.272], ["Al", 0.1971, 0.0392, 0.5773], ["Al", 0.7477, 0.3301, 0.6585], ["Al", 0.7103, 0.92, 0.2577], ["N", 0.5235, 0.1248, 0.8006], ["N", 0.1306, 0.7582, 0.6483], ["Al", 0.5661, 0.1125, 0.7375], ["N", 0.6132, 0.9807, 0.725], ["O", 0.8486, 0.6067, 0.766], ["Al", 0.8185, 0.8354, 0.619], ["Al", 0.0949, 0.4886, 0.5636], ["O", 0.575, 0.9049, 0.3008], ["Al", 0.7469, 0.4559, 0.3841], ["N", 0.1175, 0.3983, 0.723], ["Al", 0.8049, 0.2828, 0.8541], ["Al", 0.4916, 0.5987, 0.7352], ["Al", 0.1685, 0.1246, 0.3011], ["Al", 0.4277, 0.851, 0.7104], ["Al", 0.2595, 0.7286, 0.6189], ["Al", 0.5563, 0.5269, 0.3676], ["Al", 0.5688, 0.8237, 0.6035], ["Al", 0.1313, 0.8038, 0.7638], ["N", 0.2348, 0.9549, 0.5253], ["N", 0.3508, 0.9377, 0.2512], ["N", 0.468, 0.2698, 0.4968], ["N", 0.2142, 0.5427, 0.8324], ["N", 0.8884, 0.4499, 0.6963], ["Al", 0.3378, 0.04, 0.7968], ["Al", 0.529, 0.4315, 0.4607], ["Al", 0.5846, 0.2752, 0.5475], ["N", 0.2216, 0.2108, 0.5537], ["O", 0.0945, 0.9404, 0.2896], ["Al", 0.8923, 0.086, 0.3449], ["N", 0.6782, 0.7216, 0.7545], ["Al", 0.1987, 0.9262, 0.6785], ["N", 0.034, 0.596, 0.524], ["Al", 0.4166, 0.3527, 0.7716], ["N", 0.5775, 0.114, 0.5686], ["Al", 0.1826, 0.5117, 0.2442], ["O", 0.1842, 0.166, 0.7162], ["Al", 0.0066, 0.2596, 0.4787], ["N", 0.5669, 0.2052, 0.6785], ["Al", 0.3302, 0.3604, 0.2525], ["N", 0.7373, 0.1107, 0.4825], ["Al", 0.9342, 0.5657, 0.2827], ["N", 0.7557, 0.8176, 0.4807], ["O", 0.9675, 0.7987, 0.4875], ["N", 0.1998, 0.7754, 0.3293], ["Al", 0.0918, 0.3599, 0.853], ["Al", 0.9281, 0.9178, 0.5159], ["Al", 0.723, 0.6062, 0.806], ["Al", 0.0586, 0.7207, 0.3776], ["N", 0.776, 0.4031, 0.2642], ["O", 0.2076, 0.3872, 0.2234], ["N", 0.9817, 0.9791, 0.5826], ["O", 0.1721, 0.5078, 0.3652], ["Al", 0.5567, 0.9942, 0.5161], ["Al", 0.0579, 0.0024, 0.4089], ["Al", 0.9781, 0.2563, 0.7622], ["N", 0.9251, 0.528, 0.3562], ["N", 0.5354, 0.6489, 0.873], ["N", 0.2339, 0.1072, 0.435], ["N", 0.2724, 0.6034, 0.5803], ["Al", 0.216, 0.3223, 0.693], ["O", 0.2704, 0.3094, 0.3148], ["N", 0.0603, 0.2121, 0.8112], ["O", 0.8971, 0.2543, 0.3333], ["Al", 0.9203, 0.4962, 0.7606], ["Al", 0.2707, 0.2446, 0.3795], ["Al", 0.0042, 0.8738, 0.8567], ["Al", 0.7584, 0.2808, 0.3187], ["N", 0.904, 0.3495, 0.7975], ["N", 0.3259, 0.1227, 0.3365], ["Al", 0.9574, 0.6003, 0.6496], ["Al", 0.5037, 0.6472, 0.2642], ["Al", 0.6847, 0.5612, 0.6079], ["N", 0.4617, 0.5222, 0.508], ["Al", 0.3528, 0.0751, 0.4749], ["Al", 0.3662, 0.5263, 0.8512], ["N", 0.2914, 0.6195, 0.4676], ["N", 0.5284, 0.3707, 0.5982], ["Al", 0.4448, 0.2693, 0.6577], ["H", 0.7883, 0.3719, 0.2292], ["H", 0.6968, 0.0782, 0.1957], ["H", 0.1976, 0.1424, 0.2058], ["H", 0.3362, 0.9828, 0.2203], ["H", 0.199, 0.8345, 0.8535], ["H", 0.9182, 0.2419, 0.9277], ["H", 0.5522, 0.6231, 0.9083], ["H", 0.1933, 0.6119, 0.8476]]}, "structure_after_r2scan": {"lattice_angstrom": [[11.424, 0.0, 0.0], [-5.712, 9.894, 0.0], [0.0, 0.0, 26.36]], "sites_fractional": [["W", 0.101, 0.5997, 0.0581], ["Se", 0.7679, 0.2664, 0.9955], ["Se", 0.7691, 0.2666, 0.1211], ["W", 0.269, 0.9332, 0.0582], ["Se", 0.935, 0.5995, 0.9941], ["Se", 0.9352, 0.5999, 0.1218], ["W", 0.1023, 0.0986, 0.058], ["Se", 0.7688, 0.7662, 0.9948], ["Se", 0.7699, 0.7658, 0.1218], ["W", 0.2685, 0.4329, 0.0584], ["Se", 0.9355, 0.0985, 0.995], ["Se", 0.9359, 0.0993, 0.1218], ["W", 0.4353, 0.7648, 0.0579], ["Se", 0.1028, 0.4337, 0.9948], ["Se", 0.1018, 0.4337, 0.1212], ["W", 0.4374, 0.2672, 0.058], ["Se", 0.1029, 0.933, 0.9944], ["Se", 0.1023, 0.9326, 0.1218], ["W", 0.6019, 0.5998, 0.0586], ["Se", 0.2694, 0.2657, 0.9949], ["Se", 0.27, 0.2669, 0.1206], ["W", 0.7686, 0.9321, 0.0584], ["Se", 0.4341, 0.5977, 0.9952], ["Se", 0.4349, 0.5988, 0.1222], ["W", 0.6013, 0.0984, 0.0579], ["Se", 0.2687, 0.7662, 0.9947], ["Se", 0.2688, 0.7655, 0.1214], ["W", 0.7687, 0.4344, 0.058], ["Se", 0.4355, 0.0997, 0.9944], ["Se", 0.4361, 0.1003, 0.1215], ["W", 0.9363, 0.7662, 0.0579], ["Se", 0.6026, 0.4344, 0.9943], ["Se", 0.6029, 0.434, 0.1219], ["W", 0.9361, 0.2661, 0.0582], ["Se", 0.6023, 0.9322, 0.9944], ["Se", 0.6005, 0.9307, 0.1208], ["Al", 0.7996, 0.9971, 0.4567], ["Al", 0.6073, 0.8496, 0.3568], ["O", 0.7474, 0.9461, 0.6342], ["O", 0.6024, 0.1668, 0.3057], ["O", 0.1984, 0.3414, 0.4668], ["Al", 0.6426, 0.0904, 0.4189], ["N", 0.4728, 0.0005, 0.454], ["N", 0.7387, 0.0037, 0.3906], ["O", 0.633, 0.7858, 0.2238], ["Al", 0.491, 0.0673, 0.6305], ["Al", 0.191, 0.1881, 0.4866], ["Al", 0.7116, 0.8059, 0.8588], ["Al", 0.7802, 0.0759, 0.677], ["O", 0.857, 0.6764, 0.2832], ["Al", 0.1991, 0.2029, 0.8478], ["O", 0.1188, 0.2985, 0.6404], ["N", 0.9898, 0.3948, 0.4414], ["Al", 0.4031, 0.6725, 0.5282], ["Al", 0.8462, 0.7452, 0.4403], ["N", 0.4244, 0.4302, 0.4082], ["N", 0.5256, 0.5043, 0.2507], ["N", 0.0565, 0.0511, 0.878], ["O", 0.3859, 0.6913, 0.7339], ["N", 0.9701, 0.831, 0.3836], ["N", 0.7083, 0.5678, 0.4251], ["Al", 0.0757, 0.2024, 0.5844], ["N", 0.8431, 0.7041, 0.6523], ["O", 0.688, 0.3262, 0.8747], ["Al", 0.5504, 0.2832, 0.8345], ["O", 0.6983, 0.0715, 0.2292], ["Al", 0.3445, 0.4971, 0.4525], ["O", 0.8145, 0.4916, 0.6078], ["N", 0.7649, 0.9727, 0.8342], ["N", 0.0044, 0.3, 0.5472], ["N", 0.5443, 0.8454, 0.536], ["N", 0.1729, 0.8903, 0.8305], ["O", 0.5903, 0.6895, 0.3373], ["N", 0.4209, 0.4096, 0.7034], ["N", 0.7057, 0.2776, 0.3962], ["Al", 0.5471, 0.0233, 0.2674], ["Al", 0.0381, 0.0406, 0.7311], ["Al", 0.128, 0.7989, 0.5015], ["Al", 0.9342, 0.8527, 0.3105], ["Al", 0.8506, 0.7338, 0.7205], ["N", 0.6521, 0.715, 0.595], ["N", 0.8628, 0.9641, 0.2963], ["N", 0.3513, 0.2135, 0.8162], ["Al", 0.8658, 0.5342, 0.5408], ["Al", 0.0155, 0.4252, 0.3716], ["N", 0.3296, 0.0883, 0.6377], ["N", 0.9954, 0.0829, 0.4705], ["N", 0.0364, 0.8794, 0.7316], ["O", 0.7558, 0.6047, 0.5377], ["N", 0.626, 0.4284, 0.3361], ["N", 0.3534, 0.6665, 0.2749], ["O", 0.2617, 0.3721, 0.8803], ["O", 0.093, 0.6309, 0.7675], ["N", 0.8374, 0.2362, 0.6393], ["O", 0.44, 0.7892, 0.3827], ["Al", 0.7365, 0.9409, 0.7654], ["Al", 0.5217, 0.2428, 0.3402], ["Al", 0.4179, 0.3665, 0.5499], ["Al", 0.9323, 0.1014, 0.857], ["N", 0.8975, 0.0755, 0.7285], ["Al", 0.8126, 0.2372, 0.565], ["Al", 0.1205, 0.5801, 0.4627], ["N", 0.1708, 0.7536, 0.4366], ["N", 0.4532, 0.88, 0.6418], ["N", 0.3104, 0.9218, 0.738], ["O", 0.3985, 0.5046, 0.7892], ["Al", 0.3021, 0.6801, 0.3418], ["Al", 0.808, 0.3089, 0.461], ["N", 0.0832, 0.1379, 0.3611], ["O", 0.0517, 0.5138, 0.6213], ["Al", 0.2125, 0.5681, 0.7623], ["N", 0.7752, 0.3587, 0.5221], ["N", 0.836, 0.7496, 0.8533], ["Al", 0.2529, 0.7602, 0.2608], ["O", 0.5914, 0.4419, 0.8033], ["Al", 0.3582, 0.8109, 0.4379], ["O", 0.2644, 0.1903, 0.2382], ["Al", 0.2676, 0.9647, 0.3106], ["Al", 0.6549, 0.6927, 0.5259], ["N", 0.9254, 0.2659, 0.8846], ["Al", 0.0128, 0.3854, 0.6653], ["N", 0.0948, 0.6036, 0.2444], ["Al", 0.6825, 0.5097, 0.2725], ["Al", 0.216, 0.0521, 0.579], ["Al", 0.7632, 0.3469, 0.6576], ["Al", 0.7257, 0.9328, 0.2556], ["N", 0.5362, 0.1353, 0.8028], ["N", 0.1459, 0.7738, 0.6444], ["Al", 0.6363, 0.1634, 0.7467], ["N", 0.6321, 0.9994, 0.7273], ["O", 0.8443, 0.6062, 0.7654], ["Al", 0.8313, 0.8482, 0.6191], ["Al", 0.1115, 0.5022, 0.5635], ["O", 0.5927, 0.9196, 0.2994], ["Al", 0.7626, 0.4696, 0.3841], ["N", 0.1212, 0.4061, 0.7253], ["Al", 0.784, 0.2668, 0.8464], ["Al", 0.497, 0.6104, 0.7363], ["Al", 0.1854, 0.1382, 0.3021], ["Al", 0.4443, 0.8731, 0.7141], ["Al", 0.2783, 0.7442, 0.6191], ["Al", 0.5709, 0.5396, 0.3678], ["Al", 0.5828, 0.8373, 0.6042], ["Al", 0.1353, 0.8056, 0.7666], ["N", 0.251, 0.9681, 0.5261], ["N", 0.3655, 0.95, 0.251], ["N", 0.4829, 0.2834, 0.4981], ["N", 0.2186, 0.5524, 0.8358], ["N", 0.9057, 0.4712, 0.6931], ["Al", 0.351, 0.0477, 0.795], ["Al", 0.5452, 0.4452, 0.4616], ["Al", 0.6006, 0.2893, 0.5486], ["N", 0.2367, 0.2227, 0.555], ["O", 0.1113, 0.9549, 0.2908], ["Al", 0.9082, 0.0993, 0.3438], ["N", 0.6855, 0.7311, 0.7539], ["Al", 0.2154, 0.9335, 0.6797], ["N", 0.0487, 0.6087, 0.5235], ["Al", 0.4228, 0.365, 0.7729], ["N", 0.5969, 0.1304, 0.5709], ["Al", 0.1976, 0.5234, 0.2466], ["O", 0.1912, 0.174, 0.7174], ["Al", 0.0217, 0.2731, 0.479], ["N", 0.5887, 0.2245, 0.6828], ["Al", 0.347, 0.3742, 0.2537], ["N", 0.7509, 0.1234, 0.4818], ["Al", 0.9495, 0.5792, 0.2824], ["N", 0.7706, 0.8312, 0.4808], ["O", 0.9823, 0.8117, 0.4884], ["N", 0.2162, 0.7893, 0.3296], ["Al", 0.1075, 0.3719, 0.8594], ["Al", 0.9429, 0.9314, 0.5166], ["Al", 0.7273, 0.6175, 0.8066], ["Al", 0.0744, 0.7344, 0.3778], ["N", 0.791, 0.4167, 0.2641], ["O", 0.2264, 0.4034, 0.2236], ["N", 0.9954, 0.9927, 0.5834], ["O", 0.1876, 0.5216, 0.3641], ["Al", 0.5726, 0.0108, 0.517], ["Al", 0.0726, 0.0167, 0.4093], ["Al", 0.9777, 0.2556, 0.7613], ["N", 0.9413, 0.542, 0.3564], ["N", 0.5449, 0.6628, 0.8753], ["N", 0.2486, 0.1218, 0.4358], ["N", 0.2896, 0.6179, 0.5804], ["Al", 0.224, 0.3316, 0.695], ["O", 0.2887, 0.3233, 0.316], ["N", 0.0673, 0.2343, 0.8138], ["O", 0.9123, 0.2682, 0.3328], ["Al", 0.9114, 0.493, 0.7582], ["Al", 0.2874, 0.2579, 0.3804], ["Al", 0.0122, 0.8858, 0.8562], ["Al", 0.7736, 0.294, 0.3182], ["N", 0.8387, 0.3033, 0.7793], ["N", 0.3424, 0.1356, 0.338], ["Al", 0.9743, 0.6172, 0.6474], ["Al", 0.5185, 0.6599, 0.2636], ["Al", 0.6991, 0.5742, 0.6073], ["N", 0.4775, 0.5358, 0.5084], ["Al", 0.3669, 0.0884, 0.4755], ["Al", 0.3755, 0.5392, 0.8531], ["N", 0.3082, 0.6338, 0.4672], ["N", 0.5436, 0.384, 0.5997], ["Al", 0.4621, 0.2845, 0.6607], ["H", 0.8035, 0.3861, 0.2292], ["H", 0.7281, 0.1209, 0.1978], ["H", 0.2144, 0.1597, 0.2069], ["H", 0.3514, 0.9959, 0.2203], ["H", 0.2071, 0.8477, 0.8564], ["H", 0.9062, 0.2712, 0.922], ["H", 0.5644, 0.6248, 0.9072], ["H", 0.1979, 0.6222, 0.8506]]}, "definitions": "The barrier for holes is the channel's valence edge less the insulator's, and that for electrons is the insulator's conduction edge less the channel's. By our own rule, the glass's valence edge passes over one filled level for every 20 anions, which in oxides usually puts it 0.2 to 0.7 eV under the highest, and with nitrogen can put it further. Its conduction edge passes over up to as many empty levels that are spread over fewer than ten atoms.", "run_times": ["r²SCAN and HSE06 on the channel in our DFT code, 2 runs (3 to 12 atoms): 24 to 45 s each on 16 vCPUs (AMD EPYC, Intel Xeon).", "melt, quench and vibrations of the glass with PET-MAD, 6 runs (135 atoms): 2,981 to 3,969 s each on 4 vCPUs (AMD EPYC).", "r²SCAN relaxation of the glass in our DFT code, 6 runs (135 atoms): 101 to 313 s each on 16 vCPUs (AMD EPYC, Intel Xeon).", "levels of the glass in our DFT code, once with HSE06 and twice with dielectric-dependent PBE0, 6 runs (135 atoms): 125 to 267 s each on 16 vCPUs (AMD EPYC).", "melt and quench of the film with PET-MAD, 16 runs (176 atoms): 951 to 3,625 s each on 4 vCPUs (AMD EPYC, Intel Xeon).", "relaxation of the sheet on the film with PET-MAD and D3, 16 runs (212 atoms): 195 to 1,194 s each on 4 vCPUs (AMD EPYC, Intel Xeon).", "r²SCAN+rVV10 relaxation of the stack in our DFT code, 16 runs (212 atoms): 58 to 149 s each on 16 vCPUs (AMD EPYC, Intel Xeon)."]}